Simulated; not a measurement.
{"formula": "MnSi2", "space_group": "P4/mmm", "property": "surface energy and work function", "of": {"face": "(1 0 0)", "terminations": ["Mn, with 2 Si at 1.37 Å beneath it as cut", "2 Si, with Mn at 1.37 Å beneath it as cut"]}, "method": {"name": "r²SCAN on a slab", "program": "dft", "known_error": "In our r²SCAN tests on four faces of Fe and Ni, work functions were 0.25 to 1.0 eV too low, and Fe's mean surface energy matched measurement; other magnets' are untested."}, "notes": ["The slab was started in the crystal's magnetic order, and no other was tried at the face.", "The surface stress is rough: in our test on one face of a metal, it went from 0.8 to 1.9 N/m with the mesh and the thickness.", "The moments are sizes, for each element's outermost atoms, however deep those lie. Each is within a sphere whose radius is about 0.4 of its atom's shortest bond, so a change in that bond at the face changes the value by that alone.", "The cut breaks 28.5 Mn–Si (2.38 Å), 14.3 Si–Si (2.74 Å) and 7.1 Mn–Mn (2.74 Å) bonds per nm², for the two new faces together.", "The slab's two sides differ, so its energy and stress are their means, and any pair of numbers is in the order of the terminations.", "The slab is bare and stoichiometric. A learned potential (PET-OMat) chose its cut and starting positions, from which r²SCAN relaxed it, with its middle held. A reconstruction may have been missed, and no other thickness was tried.", "The remaining notes are on the crystal's structure and ground state.", "r²SCAN can give a metal moments that are too large, or that the real one lacks, and can choose the wrong order."], "structure": {"cell": {"a": 2.738, "c": 5.118}, "sites": [["Mn", "1a", 0, 0, 0], ["Si", "2h", 0.5, 0.5, 0.2701]], "relaxed_in": "r²SCAN", "starting_structure": "a calculated one from the Alexandria database", "slab": {"atoms": 24, "thickness_A": 11.0, "surface_cell": {"a": 2.74, "b": 10.24, "gamma": 90.0}}}, "values": {"mean_surface_energy_J_per_m2": 2.0, "work_function_eV": [3.94, 3.86], "mean_tensile_surface_stress_averaged_over_directions_N_per_m": -0.8, "outer_atoms_move_out_from_slab_middle_A": [{"Mn": 0.19}, {"Si": -0.2}], "moment_within_spheres_of_topmost_atoms_μB": [{"Mn": 3.84}, {"Mn": 0.02}], "their_moment_within_spheres_in_the_crystal_μB": [{"Mn": 0.78}, {"Mn": 0.78}]}, "ground_state": {"method": "r²SCAN", "program": "dft", "energy_above_hull_meV_per_atom": 44, "magnetic_order": "antiferromagnetic"}, "notes_on_the_results": {"notes": ["Another cut of this face gives 1.9 J/m²."]}, "run_times": {"this_property": ["The learned potential PET-OMat, first guess at the structure, which DFT may not use (6 atoms): 12 s on 4 vCPUs (AMD EPYC).", "The learned potential PET-OMat, screening and relaxations of candidate slabs, 3 runs (at most 96 atoms): from 30 s (1 face) to 2.7 min (13 faces) on 16 vCPUs (Intel Xeon), summing to 3.9 min.", "r²SCAN relaxation in a fixed cell, 4 runs (spin-polarised, cell with vacuum, 6 steps): from 53 s (24 atoms, 56 k-points) to 2.1 min (30 atoms, 56 k-points) on 16 vCPUs (Intel Xeon), summing to 5.2 min.", "r²SCAN single point, 5 runs (spin-polarised): from 19 s (12 atoms, 1,400 k-points) to 74 s (24 atoms, 120 k-points, cell with vacuum) on 16 vCPUs (Intel Xeon), summing to 4.7 min.", "r²SCAN single point, 2 runs (6 atoms, spin-polarised): 29 s (2,700 k-points) and 33 s (2,880 k-points) on 4 vCPUs.", "Together these used 3.8 vCPU-hours.", "These runs were for 4 cuts of its faces together."]}}